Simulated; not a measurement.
{"formula": "Cu3MnTe4", "space_group": "P-43m", "property": "magnetic ground state among collinear orders", "method": {"name": "r²SCAN+rVV10", "program": "dft", "known_error": "On metals of V to Ni other than oxides and halides in our tests, it told rightly whether a magnet has a net moment or is an antiferromagnet in 82 of 96, made strong magnets' net moments 14% too large on average, and gave moments to 13 of 22 that have no magnetic order. Its competing phases and elements may have used any of our builds. Put on one zero, their energies agreed within 0.13 meV per atom in nine of ten, but about one magnetic run in fifty ended in another state."}, "notes": ["The moments are spins alone, and a site's is that within a sphere whose radius is about 0.4 of its atom's shortest bond.", "The values with spin–orbit coupling rest on a further run, with no atom moved and the spins started along c. All the others leave it out.", "Plain r²SCAN's moments in the antiferromagnetic metals that we tested were about right where the measured ones are large, but 1 to 2 μB too high where those are about 2 μB or less. Plain r²SCAN also gives moments, small or large, to many metals that have no magnetic order."], "caution": "Some of these results are doubtful; see the notes after them.", "values": {"magnetic_order": "antiferromagnetic", "kind_of_order_is_decided_in_this_method": true, "net_moment_μB_per_formula_unit": 0.0, "site_moments_μB": {"Mn": [3.89, -3.89], "Te": [0.07, -0.07]}, "with_spin_orbit": {"sizes_of_spin_moments_μB": {"Mn": 3.89}}, "without_it_on_the_same_k_points": {"sizes_of_spin_moments_μB": {"Mn": 3.89}}, "list_of_orders": [{"order": "parallel spins", "energy_meV_per_magnetic_atom": 0}, {"order": "the ground state's order (spins opposed in all of the Mn–Mn pairs at 5.77 Å)", "energy_meV_per_magnetic_atom": 4.0}, {"order": "spins opposed in 5/6 of the Mn–Mn pairs at 5.77 Å", "energy_meV_per_magnetic_atom": 18.0}, {"order": "spins opposed in 1/3 of the Mn–Mn pairs at 5.77 Å", "energy_meV_per_magnetic_atom": 34}]}, "structure": {"cell": {"a": 5.753}, "sites": [["Cu", "3c", 0, 0.5, 0.5], ["Mn", "1b", 0.5, 0.5, 0.5], ["Te", "4e", 0.2311, 0.2311, 0.2311]], "relaxed_in": "r²SCAN+rVV10", "starting_structure": "a calculated one, made by putting other elements into a structure from the Materials Project or the Crystallography Open Database and relaxing it with the learned potential PET-OMat"}, "ground_state": {"method": "r²SCAN+rVV10", "program": "dft", "energy_above_hull_meV_per_atom": 29}, "notes_on_the_results": {"notes": ["By their coarse meshes of k-points, the list's energies can be several meV off.", "Spins are opposed in all of the Mn–Mn pairs at 5.75 Å and in none at 8.14 Å. The spins form alternating (111) layers, 3.3 Å apart.", "This is the lowest state found from nine collinear starts. The list's distances and energies, per Mn, are from rougher runs with fewer k-points, on the structure relaxed from parallel spins. With the two compared states relaxed and with the full k-points, this state lies 10.2 meV per Mn below parallel spins. The list leaves out further states, from +62 up."]}}